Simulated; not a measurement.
{"formula": "La2Ag2In3", "space_group": "Cmcm", "property": "Bader charges", "method": {"name": "r²SCAN, with Bader's analysis of the density", "program": "our DFT code", "known_error": "In our tests on over 100 crystals, our DFT code's and VASP's mean charges of an element differed by 0.01 e in the median, and by about 0.3 e at most, in perchlorates, where our DFT code's match a calculation with all the electrons."}, "notes": ["Sites are numbered by element in the order of the structure's list, and are given only where an element's atoms differ by 0.05 e or more.", "A Bader charge is not an oxidation state: in a salt it's usually smaller, and in an alloy it also counts how the atoms share the space.", "Our own script averages the atoms' charges, and gives any maximum of the density on a bond between two like atoms of a non-metal or metalloid to those atoms.", "Electrons between the atoms, as in an electride, count as an atom's unless the density has a maximum there."], "structure": {"cell": {"a": 4.694, "b": 20.502, "c": 7.742}, "sites": [["La", "4c", 0, 0.0544, 0.25], ["La", "4c", 0, 0.8395, 0.25], ["Ag", "8f", 0, 0.3097, 0.5591], ["In", "4c", 0, 0.2235, 0.25], ["In", "8f", 0, 0.4374, 0.0685]], "relaxed_in": "r²SCAN", "starting_structure": "a calculated one from the Alexandria database"}, "values": {"mean_charges_e": {"La": 1.44, "Ag": -0.58, "In": -0.58}, "charges_of_unlike_sites_e": {"In1": -0.14, "In2": -0.8}, "mean_basin_volumes_Å3": {"La": 25.5, "Ag": 24.2, "In": 28.9}}, "ground_state": {"method": "r²SCAN", "program": "our DFT code", "energy_above_hull_meV_per_atom": 68, "magnetic_order": "none"}, "run_times": {"this_property": ["Our DFT code, r²SCAN single point with Bader charges (14 atoms, 288 k-points): 35 s on 16 vCPUs (Intel Xeon)."]}}